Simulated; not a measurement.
{"formula": "Sc6ON2", "space_group": "C2/m", "property": "band gap", "method": {"name": "HSE06, without phonons or spin–orbit coupling", "program": "dft", "known_error": "In our tests HSE06 left no gap in two magnets that are measured to have one of about 1 eV or more."}, "notes": ["The calculation keeps the crystal's symmetry, so it could miss a gap that needs orbitals or charges to order, or atoms to pair."], "caution": "The crystal's structure or ground state is in some doubt; see the notes after the results.", "values": {"band_gap_eV": 0.0}, "structure": {"cell": {"a": 14.039, "b": 3.216, "c": 6.475, "beta": 103.8}, "sites": [["Sc", "4i", 0.1636, 0, 0.0952], ["Sc", "4i", 0.1702, 0, 0.5712], ["Sc", "4i", 0.4956, 0, 0.7568], ["O", "2a", 0, 0, 0], ["N", "4i", 0.3341, 0, 0.6685]], "relaxed_in": "r²SCAN", "starting_structure": "a calculated one from the Alexandria database"}, "ground_state": {"method": "r²SCAN", "program": "dft", "energy_above_hull_meV_per_atom": 95, "band_gap_eV": 0.0, "magnetic_order": "antiferromagnetic"}, "notes_on_the_results": {"notes": ["The remaining notes are on the crystal's structure and ground state.", "Only some starts reach its moments, and DFT often gives such a metal moments that the real one lacks, so this one's may not be real."]}, "run_times": {"this_property": ["HSE06 single point with band energies (9 atoms, 120 k-points, bands at 8 k-points, spin-polarised): 93 s on 16 vCPUs (AMD EPYC)."]}}